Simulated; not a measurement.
{"film": "amorphous In–Zn oxide (In:Zn = 1:3)", "defect": "an added H₂ molecule", "series": "H₂ molecules in amorphous In–Zn oxide (In:Zn = 1:3), from site to site", "method": "Plane-wave PAW DFT in our DFT code, at the one k-point (¼, ¼, ¼) and at the film's own fixed lattice. r²SCAN found the structures, with the middle of a smooth cutoff at 330 eV in the searches and then at 540 eV. HSE06, DD-PBE0 and HISS are single points at those structures, at 510 eV. DD-PBE0 has 1/ε∞ = 0.252 of exact exchange, by the film's calculated ε∞, and HISS is a double range-separated hybrid. An even number of electrons was relaxed without spin, and then tested for a lower magnetic state in r²SCAN, but in the hybrids only at saddles with a narrow gap. \"HSE06, relaxed\" is no single point, but has each structure converged again in HSE06. At each charge DFT relaxed starting structures about the site, and for a full shell that stayed there a learned potential proposed more. The lowest form at the site was taken, which needn't be the lowest in the cell. Where hops were searched, it then settled, step by step, into any lower minimum that it reaches with its electrons kept, either over less than 0.2 eV or, if that minimum is no hop away, by a way no higher than its lowest hop. Values are for the settled form unless they say otherwise. Only intact H₂ was searched, and a split pair may lie lower. Its turning is treated as a harmonic vibration, which is crude in a wide void. A formation energy has the Fermi level at the conduction edge, counts O from ½O₂ and H from ½H₂ at rest, and has Kumagai and Oba's correction for a charge's images. A level (q/q′) is the Fermi level at which those charges tie. Levels are counted from the same method's conduction edge in the perfect cell, with its atoms at rest, so a negative one is in the gap and a positive one in the band. That edge is at Γ, from a 2×2×2 mesh. Electrons that spread over more than a quarter of the atoms are the band's, and give no value. Atoms' shares and charges, lengths and harmonic wavenumbers are r²SCAN's. A free energy adds the ideal gas and three modes for each atom that comes or goes, and no other change in the film's vibrations or edges. To see whether the glass itself had relaxed, each full shell's form was undone, with any missing O put back in the best of up to 25 holes. A form one hop away wasn't, and may include such a gain. It's the end of one of the lowest few hops, and others may end lower. In, Ga and Zn count as bonded to O within 2.65, 2.35 and 2.5 Å, and to H within 2.45, 2.2 and 2.25. A bond to O is broken or made if it passes that by 0.15 Å on both sides. Coordinates are in Å from the O, the vacant site, the H or the middle of two H.", "film's_making": "The film is modelled by 7 cubic, periodic and stoichiometric cells of 153 atoms, with no surface and no hydrogen of their own. A learned potential cooled each from a melt, at 30 K/ps from 1,900 to 700 K, at no pressure. Most compositions were cooled more slowly, but those like this one then tend to crystallise. 3 more of this film's cells were dropped for beginning to crystallise. r²SCAN relaxed the cells to zero pressure, though a cube keeps a shear stress of about 1 GPa, and aged them: it put a vacancy (neutral, and +2) or a proton at each O, or a hydride beside each metal atom, relaxed, undid that and relaxed again, and kept any form that was over 0.04 eV lower with no O–O or metal–metal bond. A wider search can still find lower ones. A sputtered or ALD film isn't made so, and its structure may differ.", "known_errors": "At 34 sites r²SCAN's search was repeated with twice the effort and another seed. Of their 60 forms, 49 kept their energy within 0.05 eV. Seven came out lower, by up to 0.4 eV (about 30% of r²SCAN's gap), and four higher, by up to 0.75. Forms in five compositions were relaxed again in cells eight times as large, in r²SCAN at the lower cutoff and with no new search. Some bare vacancies then gave their electrons to the band, and fell by 0.4 to 1.5 eV (30% of r²SCAN's gap or more), so the small cell can hold forms that a film wouldn't. They were all three neutral ones whose filled level lay within 0.3 eV of the conduction edge, three of 13 from there to 0.7, and seven of nine at +1 within 0.6, but none of 13 deeper forms. With electrons kept at the defect, 39 levels moved by 0.05 eV (root mean square; 4% of that gap), and 81 formation energies by 0.06, but 20 others, in which more than five atoms move over 0.5 Å, by 0.18 (15%). At the same structures, 16 r²SCAN levels differed in VASP by 0.04 eV, and 40 formation energies by 0.07 (root mean squares; 3 and 5% of the gap). From each method's conduction edge, 29 levels lay on average 0.57 eV higher in r²SCAN than in the RPA with G₀W₀'s edge, and 0.40 higher in HSE06 (19 and 14% of G₀W₀'s gap). DD-PBE0's and HISS's differed from the RPA's by 2 and 5% of it (root mean squares), though their gaps are 17% wider.", "lab_check": "We found no measured energy of H₂ in such a film, so that is unchecked. In crystalline ZnO, r²SCAN's harmonic H–H stretch was 1.4% under the one that measured lines imply.", "cell": {"atoms": "In18 Zn54 O81", "side_Å": 12.35, "film's_density_g/cm³": 6.03}, "site": "cell 1, site 149, an O that was chosen beside its cell's widest void", "cell's_gap_eV": {"r²SCAN": 0.95, "HSE06": 2.07, "DD-PBE0": 2.78, "HISS": 2.97, "HSE06, relaxed": 2.12}, "charges": [{"charge": "0", "starting_structures": "33, of which 4 went to another place or bonding", "hydrogen_is": "one H on metal and a hydroxyl", "hydrogen": [{"nearest_O_Å": 0.977, "next_O_Å": 1.96, "between_those_O_Å": 2.9, "nearest_O's_metals": "Zn at 2.03 Å (5 O), In at 2.23 Å (5 O)", "other_H_Å": 3.594, "Bader_charge_e": 0.58}, {"nearest_O_Å": 2.563, "its_metals": "Zn at 1.63 Å (3 O), Zn at 1.73 Å (4 O)", "other_H_Å": 3.594, "Bader_charge_e": -0.43}], "from_the_chosen_site_Å": 3.65, "film's_change": {"furthest_move": "Zn by 1.32 Å", "move_over_0.5_Å": "4 Zn and 1 O", "bonds_broken": "1 In–O and 4 Zn–O", "bonds_made": "1 In–O and 2 Zn–O"}, "atoms_within_3.5_Å_xyz": "O 0.52 0.42 0.51; H 0.91 0.78 1.33; H -0.91 -0.78 -1.33; Zn -1.00 1.70 0.09; In 1.43 0.78 -1.50; Zn -0.25 -2.14 -0.72; O 1.60 -1.39 -1.51; Zn -1.84 -0.95 1.83; O -2.46 0.74 1.20; O 0.48 2.62 -1.11; Zn -1.61 0.34 -2.44; O -1.70 -2.49 0.64; O -2.37 1.78 -1.39; O 0.29 0.50 -3.23; Zn 3.07 -1.48 -0.30; O -0.46 -1.26 3.23", "H's_wavenumbers_cm⁻¹": [3488, 1750, 891, 812, 773, 526], "formation_energy_eV": {"r²SCAN": 0.09, "HSE06": 0.15, "DD-PBE0": 0.13, "HISS": 0.06, "HSE06, relaxed": 0.15}, "to_add_for_a_free_energy_eV": {"for its H, against 0.05 bar of H₂": {"100 °C": 0.74}}}], "notes": ["At charge 0, it settled outside the places or the bonding that were searched, and the values are for where it went.", "At charge 0, the film doesn't go back once the defect is undone, but in r²SCAN stays 0.20 eV over where it began."], "note_on_the_runs": "A run of rough relaxations has up to four, with the time of all and the steps of the longest.", "run_times": ["rough r²SCAN relaxations of a search, in our DFT code, 12 runs (153 to 155 atoms): 41 to 479 s each on 8 vCPUs (AMD EPYC).", "relaxations with a learned potential, and not DFT (155 atoms): 6 s on one shared H100.", "r²SCAN relaxation and single point, in our DFT code, 2 runs (153 to 155 atoms): 129 to 208 s each on 8 vCPUs (AMD EPYC).", "single points in HSE06, DD-PBE0, HISS, with the search for lower states, in our DFT code, 2 runs (153 to 155 atoms): 46 to 48 s each on one H200.", "HSE06 relaxation and single point, in our DFT code, 2 runs (153 to 155 atoms): 18 to 25 s each on one H200.", "r²SCAN force constants by finite differences, in our DFT code (155 atoms): 441 s on 8 vCPUs (AMD EPYC).", "the molecule H₂ in each method, in our DFT code (2 atoms): 55 s on one H200.", "r²SCAN relaxation and single point, in our DFT code (153 atoms): 15 s on one H200.", "single points in r²SCAN, HSE06, DD-PBE0, HISS, with the search for lower states, in our DFT code (153 atoms): 107 s on one H200.", "single points in HSE06, with the search for lower states, in our DFT code (153 atoms): 33 s on one H200."]}